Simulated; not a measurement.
{"formula": "TlAg2InTe4", "space_group": "I-4", "property": "band gap", "method": {"name": "HSE06, without phonons or spin–orbit coupling, but for the values that name the coupling", "program": "dft", "known_error": "In our tests on 56 compounds of Tl, Pb or Bi, HSE06 without spin–orbit coupling missed the measured gap by 0.5 eV on average, and was usually too wide."}, "notes": ["The change that spin–orbit coupling makes to the gap is from HSE06 made self-consistent with it.", "The gap with the coupling is the one to compare with measurement.", "In our tests on 16 gaps under 4 eV, HSE06 with the coupling was 0.2 eV narrower than measured on average, and it can be 1 eV narrower in an ionic crystal."], "caution": "Some of these results are doubtful; see the notes after them.", "structure": {"cell": {"a": 6.491, "c": 12.912}, "sites": [["Tl", "2a", 0, 0, 0], ["Ag", "2b", 0, 0, 0.5], ["Ag", "2c", 0, 0.5, 0.25], ["In", "2d", 0, 0.5, 0.75], ["Te", "8g", 0.2402, 0.245, 0.3727]], "relaxed_in": "r²SCAN+rVV10", "starting_structure": "a calculated one from the Open Quantum Materials Database"}, "values": {"band_gap_eV": 0.47, "gap_type": "direct", "valence_top_at": "Γ", "conduction_bottom_at": "Γ", "least_direct_gap_eV": 0.47, "band_gap_with_spin_orbit_eV": 0.22, "least_direct_gap_with_spin_orbit_eV": 0.22}, "ground_state": {"method": "r²SCAN+rVV10", "program": "dft", "energy_above_hull_meV_per_atom": 48, "band_gap_eV": 0.06, "band_gap_with_spin_orbit_eV": 0.0, "magnetic_order": "none"}, "notes_on_the_results": {"notes": ["In so narrow a gap the coupling may have inverted the bands, which this calculation doesn't check."]}, "run_times": {"this_property": ["HSE06 single point with band energies, 4 runs (8 atoms): from 21 s (32 k-points, bands at 3 k-points) to 38 s (4×4×4 k-mesh, bands at 3 k-points) on 16 vCPUs (Intel Xeon), summing to 1.9 min.", "HSE06 single point, 5 runs (8 atoms): from 17 s (32 k-points) to 45 s (4×4×4 k-mesh) on 16 vCPUs (Intel Xeon), summing to 2.4 min.", "HSE06+SOC single point (8 atoms, 4×4×4 k-mesh): 4.8 min on 16 vCPUs (Intel Xeon).", "HSE06+SOC single point with band energies (8 atoms, 4×4×4 k-mesh, bands at 3 k-points): 4.3 min on 32 vCPUs (Intel Xeon).", "Together these used 4.7 vCPU-hours."]}}